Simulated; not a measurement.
{"formula": "Mn3Cr4CmO12", "space_group": "Im-3", "property": "electric field gradients and quadrupole couplings", "method": {"name": "r²SCAN+U (U = 1.7 eV on Mn and 1 eV on Cr)", "program": "dft", "known_error": "In our tests on 74 crystals, none a known magnet or with a U, 83 quadrupole couplings lay typically 10% from the measured ones, but small ones can be far off, and in four salts with nearly degenerate d orbitals Fe's Mössbauer splittings were mostly 1.6 to 3 times too large."}, "notes": ["The gradients are for atoms at rest. Vzz is the tensor's principal value of largest size. A coupling is the size of eQVzz/h, for the isotope's tabulated quadrupole moment Q (Stone, IAEA, INDC(NDS)-0833, 2021).", "Spin–orbit coupling is left out, which can move the gradients at and beside Cm. In our tests it moved some heavy elements' by next to nothing, and Bi's in Bi₂Se₃ by over half.", "The gradients are those of the magnetic state, whose order, uneven filling of the orbitals or slight distortion can give a site a gradient or an asymmetry that the structure's symmetry forbids. Where it makes a site's atoms differ, the largest is given. An NQR line leaves out the hyperfine field of that order, which would split it.", "The remaining notes are on the crystal's structure and ground state.", "Nearly all the compounds of Cm from which the hull is built are copies of like elements' compounds, so a missing competing phase is likelier than usual.", "In our tests on oxides, the gap in r²SCAN with a U missed measured ones by 0.5 eV on average, and was about as often too wide as too narrow.", "r²SCAN+U can choose the wrong magnetic order, or give one to a crystal that really has none."], "caution": "The crystal's structure or ground state is in some doubt; see the notes after the results.", "structure": {"cell": {"a": 7.4}, "sites": [["Mn", "6b", 0, 0.5, 0.5], ["Cr", "8c", 0.25, 0.25, 0.25], ["Cm", "2a", 0, 0, 0], ["O", "24g", 0, 0.1754, 0.3073]], "relaxed_in": "r²SCAN+U (U = 1.7 eV on Mn and 1 eV on Cr)", "starting_structure": "a guess, made by putting other elements into another crystal's structure, with its cell estimated from like compounds, by learned potentials and a fit to DFT's volumes"}, "values": {"sites": {"Mn": {"Vzz_1e21_V_per_m2": 9.77, "asymmetry": 0.33, "Vzz_axis": "along ⟨100⟩", "isotope": "55Mn", "quadrupole_coupling_size_MHz": 78.0, "highest_NQR_line_MHz": 22.9}, "Cr": {"Vzz_1e21_V_per_m2": -0.84, "asymmetry": 0.0, "isotope": "53Cr", "quadrupole_coupling_size_MHz": 3.03, "highest_NQR_line_MHz": 1.52}, "Cm": {"Vzz_1e21_V_per_m2": 0.0}, "O": {"Vzz_1e21_V_per_m2": -5.72, "asymmetry": 0.02, "isotope": "17O", "quadrupole_coupling_size_MHz": 3.54, "highest_NQR_line_MHz": 1.06}}}, "ground_state": {"method": "r²SCAN+U", "program": "dft", "energy_above_hull_meV_per_atom": 2, "magnetic_order": "ferrimagnetic"}, "notes_on_the_results": {"notes": ["By Löwdin's projections, Mn's d orbitals hold 5.03 electrons, and dxy + dx²−y² − (dxz + dyz)/2 − dz² is −0.24, with z along the axis of Vzz. These counts move charge from anions to cations, so they compare only between sites with like neighbours, and to about 0.03 electron. A positive imbalance makes Vzz more positive, but uneven p orbitals, which aren't counted, often outweigh it.", "The remaining notes are on the crystal's structure and ground state.", "The electrons with a U may settle in several states, and this is the lowest that a search found in this cell."]}, "run_times": {"this_property": ["r²SCAN+U single point with electric field gradients (20 atoms, 6×6×6 k-mesh, spin-polarised): 46 s on 4 vCPUs (AMD EPYC).", "r²SCAN+U single point (20 atoms, 6×6×6 k-mesh, spin-polarised): 71 s on 4 vCPUs (Intel Xeon).", "Together these used 7.8 vCPU-minutes."]}}